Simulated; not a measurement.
{"formula": "CaHfO3", "space_group": "P4/mbm", "property": "phonon spectrum", "method": {"name": "harmonic phonons by finite displacements in r²SCAN", "program": "Our DFT code for the forces and phonopy 4.13 for the interpolation, with our own scripts for the force constants and sums", "known_error": "In our tests of r²SCAN, 11 of 136 crystals with a measured structure had an imaginary mode, and in 7 crystals whose lowest mode was at 20i to 73i cm⁻¹, VASP's lay within 9 cm⁻¹ of it."}, "notes": ["The force constants are from frozen waves at 7 distinct wavevectors, on a superlattice that is at least 13 Å across.", "The LO–TO splitting is from Born charges and ε∞ found by perturbation theory in our DFT code with r²SCAN.", "The optical frequencies at Γ are without the shift of the longitudinal modes.", "The zone's boundary is listed only where a wave doubles the cell.", "The dispersion's lines are in the reciprocal axes of the conventional cell, and run from Γ up to the wave that doubles the primitive cell. A point with * is interpolated, which is least sure for the lowest branches, and can make a real mode imaginary. At ζ = 0 the longitudinal modes have their shift for that direction.", "A negative frequency is an imaginary one.", "The values leave out spin–orbit coupling.", "The remaining notes are on the crystal's structure and ground state.", "The gap in r²SCAN is typically 20 to 30% too narrow, by our tests.", "With spin–orbit coupling a gap in r²SCAN is usually too narrow, so it needn't be nearer the real one than the gap without."], "caution": "Some of these results are doubtful; see the notes after them.", "values": {"has_imaginary_modes": true, "most_imaginary_frequency_cm-1": -182, "most_imaginary_at": "Z", "highest_frequency_cm-1": 849, "optical_frequencies_at_gamma_cm-1": [-90, -90, -61, -61, 116, 116, 118, 132, 154, 190, 190, 207, 231, 268, 268, 288, 288, 335, 335, 346, 478, 547, 547, 596, 612, 613, 787], "highest_longitudinal_frequency_at_gamma_cm-1": 794, "frequencies_at_zone_boundary_cm-1": {"Z": [-182, -182, 30, 30, 92, 92, 148, 148, 172, 189, 189, 196, 240, 246, 250, 250, 265, 278, 278, 320, 397, 397, 431, 459, 532, 532, 603, 637, 833, 849], "A": [-135, -135, 72, 72, 100, 100, 108, 108, 126, 126, 193, 193, 235, 235, 246, 246, 318, 318, 348, 348, 416, 416, 425, 425, 514, 514, 634, 634, 837, 837], "R": [-112, -112, 71, 71, 94, 94, 96, 96, 145, 145, 159, 159, 228, 228, 253, 253, 286, 286, 357, 357, 415, 415, 420, 420, 567, 567, 610, 610, 838, 838], "X": [-72, -72, 93, 93, 93, 93, 115, 115, 130, 130, 152, 152, 246, 246, 253, 253, 260, 260, 281, 281, 306, 306, 454, 454, 577, 577, 605, 605, 757, 757], "M": [46, 46, 93, 93, 99, 99, 145, 145, 148, 148, 150, 150, 213, 213, 219, 219, 277, 277, 285, 285, 326, 326, 452, 452, 528, 528, 604, 604, 758, 758]}, "dispersion_cm-1": {"(ζ, 0, 0)": {"ζ = 0": [-90, -80, -61, 0, 0, 0, 113, 116, 118, 132, 147, 154, 190, 207, 210, 231, 268, 288, 288, 334, 335, 346, 401, 478, 547, 596, 612, 613, 725, 787], "ζ = 1/4*": [-76, -74, 41, 54, 64, 71, 112, 117, 120, 142, 151, 154, 216, 219, 219, 238, 274, 277, 278, 317, 323, 324, 425, 472, 553, 598, 603, 611, 735, 778], "ζ = 1/2": [-72, -72, 93, 93, 93, 93, 115, 115, 130, 130, 152, 152, 246, 246, 253, 253, 260, 260, 281, 281, 306, 306, 454, 454, 577, 577, 605, 605, 757, 757]}, "(ζ, ζ, 0)": {"ζ = 0": [-90, -80, -61, 0, 0, 0, 113, 116, 118, 132, 147, 154, 190, 207, 210, 231, 268, 288, 288, 334, 335, 346, 401, 478, 547, 596, 612, 613, 725, 787], "ζ = 1/4*": [-30, 31, 52, 66, 68, 109, 109, 110, 130, 144, 153, 176, 178, 223, 243, 251, 253, 273, 286, 308, 309, 323, 433, 468, 538, 587, 600, 609, 751, 770], "ζ = 1/2": [46, 46, 93, 93, 99, 99, 145, 145, 148, 148, 150, 150, 213, 213, 219, 219, 277, 277, 285, 285, 326, 326, 452, 452, 528, 528, 604, 604, 758, 758]}, "(0, 0, ζ)": {"ζ = 0": [-90, -90, -61, -61, 0, 0, 0, 116, 116, 118, 132, 189, 190, 190, 207, 268, 268, 288, 288, 335, 335, 346, 411, 478, 547, 547, 596, 612, 787, 794], "ζ = 1/4*": [-128, -128, -49, -49, 70, 70, 125, 125, 140, 156, 189, 211, 211, 219, 228, 228, 235, 279, 279, 331, 376, 376, 424, 468, 543, 543, 605, 627, 820, 825], "ζ = 1/2": [-182, -182, 30, 30, 92, 92, 148, 148, 172, 189, 189, 196, 240, 246, 250, 250, 265, 278, 278, 320, 397, 397, 431, 459, 532, 532, 603, 637, 833, 849]}}, "density_of_states": {"bin_width_cm-1": 50, "percent_of_modes": [2, 9, 14, 9, 11, 8, 7, 4, 5, 2, 3, 4, 6, 0, 0, 3, 4], "percent_imaginary": 7.2}, "mean_frequency_cm-1": null, "zero_point_energy_meV_per_atom": null, "vibrational_entropy_J_per_K_mol_atoms": null, "isochoric_heat_capacity_J_per_K_mol_atoms": null}, "structure": {"cell": {"a": 5.623, "c": 4.099}, "sites": [["Ca", "2c", 0, 0.5, 0.5], ["Hf", "2a", 0, 0, 0], ["O", "2b", 0, 0, 0.5], ["O", "4g", 0.1765, 0.6765, 0]], "relaxed_in": "r²SCAN", "starting_structure": "a calculated one from the Alexandria database"}, "ground_state": {"method": "r²SCAN", "program": "our DFT code", "energy_above_hull_meV_per_atom": 71, "magnetic_order": "none"}, "notes_on_the_results": {"notes": ["There are imaginary modes at 6 of the 7 wavevectors that were calculated. The lowest calculated mode is 182i cm⁻¹ at Z. It has 91% of its kinetic energy on O. O moves furthest. So the crystal would distort at 0 K, unless zero-point motion prevents it. Heat can make such a structure stable, which harmonic phonons can't show.", "The sums over the modes don't count as values, since they need every mode to be real. With every imaginary mode, which is 7.2% of all, taken as a real one of the same size, the sums over the zone give a mean frequency of 300 cm⁻¹, a zero-point energy of 55.9 meV per atom, and at 298 K an entropy of 25.4 and a heat capacity of 20.3 J/(K·mol of atoms). The lowest gap in the spectrum runs from 478 to 514 cm⁻¹.", "The remaining notes are on the crystal's structure and ground state.", "The crystal lies 71 meV per atom above another structure of this formula, one from the Materials Project in space group Pnma."]}, "run_times": {"this_property": ["Our DFT code, r²SCAN single point, 27 runs: from 8 s (10 atoms, 64 k-points) to 34 s (20 atoms, 32 k-points) on 4 vCPUs (Intel Xeon), summing to 11 min.", "Our DFT code, r²SCAN single point, 9 runs (40 atoms, 16 k-points): 9 to 15 s each on 16 vCPUs (AMD EPYC), summing to 1.9 min.", "Our DFT code, r²SCAN DFPT permittivity and Born charges with their ground state (10 atoms, 72 k-points, further k-points of its own for the field's response): 19 s on 4 vCPUs (Intel Xeon).", "phonopy, phonon spectrum and thermal properties from given force constants (10 atoms): 2 s on 4 vCPUs (Intel Xeon).", "phonopy, phonon density of states from given force constants (10 atoms): 1 s on 4 vCPUs (Intel Xeon).", "phonopy, phonon dispersion from given force constants (10 atoms): 1 s on 4 vCPUs (Intel Xeon).", "Together these used 76 vCPU-minutes."]}}